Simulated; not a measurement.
{"material": "amorphous Ta₈₉Y₁₁ oxide", "nominal_atomic_percent": {"O": 70.5, "Ta": 26.25, "Y": 3.24}, "how_its_cells_were_made": "The learned potential PET-MAD-S 1.6 cooled 6 melts of about 102 atoms (starting temperature 4100 to 4500 K) at 91 to 99 K/ps, with its pressure corrected to DFT's, to 45% of their starting temperature, and then to 300 K in a few ps. VASP, in r²SCAN+rVV10 without spin, then relaxed each glass's atoms and volume at 0 K. Springs kept the hot anions from pairing. So fast a quench leaves more disorder than a real glass has, and the composition may really crystallise or unmix.", "cell": "Number 3 of 6. One cell's values scatter about the glass's.", "atoms_in_the_cell": {"O": 72, "Ta": 27, "Y": 3}, "structure": {"method": "A learned potential's quench, last relaxed in r²SCAN+rVV10 by our DFT code.", "cubic_cell_side_angstrom": 11.327, "positions_angstrom": {"O": [[5.38, 3.14, 2.37], [1.96, 4.6, 8.28], [7.6, 1.8, 3.03], [5.14, 6.66, 10.98], [7.25, 9.47, 1.0], [6.19, 0.57, 5.38], [10.66, 6.12, 4.46], [11.28, 9.13, 8.6], [9.82, 9.64, 10.77], [2.96, 11.21, 2.36], [8.9, 8.0, 5.44], [4.33, 9.89, 4.59], [1.6, 0.6, 4.43], [9.38, 8.83, 2.55], [8.59, 10.49, 6.02], [2.31, 6.57, 0.18], [7.8, 6.86, 0.71], [7.25, 4.29, 0.83], [5.76, 1.52, 8.2], [1.29, 5.67, 6.14], [7.25, 9.4, 3.8], [1.69, 0.33, 8.36], [6.09, 9.11, 9.94], [4.34, 10.94, 11.02], [8.6, 1.72, 7.65], [0.81, 5.63, 2.28], [6.0, 6.87, 8.06], [2.07, 7.62, 8.15], [6.08, 2.26, 10.81], [8.67, 7.33, 9.38], [9.94, 4.58, 6.83], [5.37, 4.48, 9.44], [2.09, 7.55, 3.97], [7.61, 0.13, 10.2], [5.52, 7.55, 2.27], [4.11, 5.61, 6.55], [0.97, 9.79, 1.71], [3.79, 5.47, 2.19], [6.43, 3.51, 6.46], [3.07, 2.41, 10.01], [3.65, 0.79, 6.41], [8.89, 2.65, 5.37], [8.12, 6.43, 3.17], [8.66, 2.05, 0.77], [10.02, 0.06, 1.56], [9.51, 0.34, 4.05], [11.0, 7.71, 0.38], [1.8, 10.04, 6.42], [3.47, 8.79, 1.18], [3.97, 3.11, 7.6], [1.56, 1.07, 0.63], [11.05, 0.77, 6.49], [6.22, 9.85, 7.12], [10.01, 5.27, 0.56], [0.03, 2.14, 2.71], [4.21, 3.08, 5.15], [3.73, 9.36, 8.39], [5.58, 5.28, 4.33], [10.65, 7.04, 7.33], [1.05, 4.01, 11.3], [1.63, 2.67, 6.25], [5.78, 7.85, 5.56], [9.29, 3.73, 2.75], [2.86, 2.83, 2.72], [6.09, 0.5, 1.37], [7.77, 5.61, 6.3], [1.82, 9.9, 10.34], [11.17, 9.46, 4.49], [8.12, 3.96, 8.91], [0.06, 6.28, 9.73], [10.98, 2.02, 9.79], [2.57, 4.68, 4.44]], "Ta": [[6.01, 9.95, 5.18], [0.99, 6.19, 8.0], [8.61, 5.16, 1.79], [10.51, 9.64, 1.22], [4.29, 4.15, 3.48], [9.45, 1.71, 2.55], [5.23, 1.89, 6.4], [7.31, 7.95, 2.19], [4.86, 2.77, 9.4], [9.38, 9.56, 4.46], [9.32, 0.92, 6.01], [9.6, 6.32, 5.98], [1.27, 2.34, 10.57], [1.77, 1.42, 2.7], [8.28, 3.63, 7.01], [1.79, 9.69, 8.37], [6.72, 2.26, 1.38], [10.27, 8.04, 9.81], [5.84, 6.11, 6.04], [4.04, 6.94, 1.02], [0.56, 5.88, 0.42], [2.78, 4.16, 6.5], [6.35, 10.65, 11.2], [2.78, 10.4, 0.56], [5.44, 8.67, 8.31], [1.74, 0.76, 6.47], [1.23, 6.0, 4.1]], "Y": [[8.73, 1.98, 9.86], [7.01, 5.84, 10.05], [2.13, 9.73, 4.07]]}}, "density": {"method": "The volume that VASP's r²SCAN+rVV10 gave after the learned potential's quench.", "known_error": "It was 4% from the measured density (root mean square) in 45 oxide glasses and dense films.", "g_per_cm3": 7.2}, "thermal_conductivity": {"method": "Calculated by the harmonic theory of Allen and Feldman, in r²SCAN+rVV10 without spin, by our plane-wave PAW DFT code. That relaxed the cell's atoms again at its volume, to 0.003 eV/Å, and found its force constants by perturbation theory, at 500 eV and Γ. They were interpolated to 4×4×4 wavevectors, with the long-ranged forces of the Born charges. A mode's diffusivity sums its couplings to the others by the heat flux, and we gave that sum's delta function a Gaussian's standard deviation of 1 meV, which is four spacings of the lower half of the modes. The modes have Bose–Einstein statistics, and the structure is frozen at every temperature. Anharmonicity, the long free paths of sound waves, any electrons' heat and a film's interfaces are left out.", "known_error": "It usually reads low, and it failed its check on films. For about 55 bulk oxide glasses at room temperature, it gave a median 0.8 of the measured value, and 0.65 to 1.1 for eight in ten. About a quarter of those were measured as diffusivities, which we multiplied by our own heat capacities. For 19 oxide and nitride films the median was 0.8 too, but that range was 0.5 to 1.6, and it predicted the changes between one laboratory's films no better than assuming none. In–Zn and In–Ga–Zn oxides read 0.45 to 0.75, and no oxide of Hf or Zr could be checked. Other temperatures are nearly unchecked, and the cold values can be much lower still, as Si₃N₄'s was at 100 K.", "cautions": ["Some of these results are doubtful; see the notes after them."], "at_300_k_w_per_m_k": 0.727, "along_x_y_and_z_at_300_k_w_per_m_k": [0.792, 0.74, 0.648], "by_temperature_w_per_m_k": {"100 K": 0.411, "150 K": 0.533, "200 K": 0.618, "250 K": 0.68, "300 K": 0.727, "400 K": 0.789, "500 K": 0.826, "600 K": 0.849}, "notes_on_the_results": {"cautions": ["In this cell, some interpolated modes away from Γ are imaginary, and are left out."]}}, "dielectric_response": {"method": "Perturbation theory in r²SCAN+rVV10 by our DFT code, on a shifted 2×2×2 mesh, with the ions' part from the harmonic modes at Γ. One soft mode can dominate that part in a cell.", "known_error": "These weren't themselves checked against measurements. In 356 oxide cells both constants were a median 2% above those of a method in VASP, whose static constant erred by about 25% against measured oxides. That one was 1.6 to 1.8 times too high for five of nine films with much La or Zr, and only 0.4 to 0.6 of the four highest measured constants, those of Nb₂O₅, SrTa₂O₆, LaLuO₃ and a bismuth borate.", "electronic_dielectric_constant": 4.12, "static_dielectric_constant": 18.5, "mean_born_charges_e": {"O": -2.46, "Ta": 6.06, "Y": 4.47}}, "run_times": ["r²SCAN+rVV10 relaxation, perturbation theory with a field and Allen–Feldman sums in our DFT code (102 atoms): 661 s on 16 vCPUs (Intel Xeon)."]}